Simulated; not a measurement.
{"formula": "AgCu3F6", "space_group": "C2/m", "property": "lattice thermal conductivity", "of": {"temperature_K": 300}, "method": {"name": "the phonons' Boltzmann equation with three-phonon, four-phonon and isotope scattering but none by electrons or spins, and wave-like tunnelling between branches, on forces from r²SCAN", "program": "The DFT code, phono3py 4.13 and FourPhonon 1.3, with our own scripts for the force constants", "known_error": "In our tests near 300 K, some in PBEsol, crystals that were too anharmonic for this method or had imaginary modes came out at 0.3 to 4 times the measured value."}, "notes": ["The crystal is taken as perfectly ordered, and any mixing of its elements on one kind of site, as in a solid solution, would usually lower the conductivity, and greatly if their masses differ widely.", "An element's sites are numbered in the order in which the structure lists them.", "The supercells' electrons are smeared by 0.2 eV, which weakens any anomaly that comes from the Fermi surface.", "Wavevectors q are in the reciprocal axes of the conventional cell.", "The remaining notes are on the crystal's structure and ground state.", "Without a U, r²SCAN can turn an insulating oxide or halide with moments into a metal.", "r²SCAN can give a metal moments that are too large, or that the real one lacks, and can choose the wrong order."], "caution": "Some of these results are doubtful; see the notes after them.", "structure": {"cell": {"a": 10.783, "b": 7.244, "c": 3.197, "beta": 92.26}, "sites": [["Ag", "2a", 0, 0, 0], ["Cu", "2b", 0, 0.5, 0], ["Cu", "4f", 0.25, 0.25, 0.5], ["F", "4i", 0.1835, 0, 0.474], ["F", "8j", 0.1204, 0.3075, 0.8974]], "relaxed_in": "r²SCAN", "starting_structure": "a calculated one from the Alexandria database"}, "values": {"conductivity_W_per_m_K": null}, "ground_state": {"method": "r²SCAN", "program": "dft", "energy_above_hull_meV_per_atom": 73, "magnetic_order": "ferromagnetic", "kind_of_order_is_decided_in_this_method": false}, "notes_on_the_results": {"notes": ["The conductivity isn't settled, since at 300 K the calculated widths of its phonons are on average 9.9% of their frequencies, and we trust this perturbation theory only up to 8%. The fitted force constants give no imaginary phonon.", "The solution itself came to 1.53 W/(m K), as a mean over directions. That and the figures below may be far off, and count as no values. In our tests, crystals that were too anharmonic mostly came out at 0.4 to 0.9 times their measured conductivities, but CuI at 4 times. The force constants were fitted to the forces in 36 randomly displaced supercells, without the long-range forces of Born charges, which need a gap.", "By direction, the solution came to 1.70 W/(m K) along a, 1.86 along b and 1.08 along c, and its principal values are 0.70, 1.86 and 2.04. The lowest lies 30° from the normal to a and b.", "The forces are those of the ferromagnetic state that was calculated, at 0 K. Heat that the spins carry is left out, and so is their scattering of phonons. That scattering would lower the lattice's part, above all where the spins are disordered. In r²SCAN the crystal has no gap, or one of under 0.1 eV. Heat that electrons carry, which is most of a good metal's, is left out, and so is their scattering of phonons. In our test, InAs, InSb and black phosphorus, whose calculated gaps are under 0.1 eV, came within 13% of their measured conductivities. Cu, TiC and θ-TaN came within 15% of the lattice's part in published calculations that have that scattering, but W was 4 times as high. Al was about 2 to 3.5 times as high as published even without it. TiN, HfN, TaC and NbC, which were checked for their high values, were 4 to 9 times as high as published lattice parts.", "The heat capacity is 2.99 MJ/(m³ K). In displacements as large as classical thermal motion's, the cubic forces are 29% of the harmonic ones. The strongest bonds set that figure, which says little of a loosely held atom. Over all the modes, most of which carry little heat, the phonons' widths are on average 9.9% of their frequencies. Four-phonon collisions make 21% of the scattering of those that carry the heat.", "Half of the heat is carried by phonons below 61 cm⁻¹, and nine tenths below 319, in a spectrum that reaches 484. Half is carried by free paths of over 1.7 nm, in modes that hold 4.9% of the heat capacity. Half is carried by phonons that are faster than 1.7 km/s, and half by those that live longer than 1.2 ps. These medians follow whichever modes still carry the heat, so more scattering can raise them. Those figures are of the mean over directions. In the worst one, half of the heat is carried by modes that hold 1.5% of the heat capacity, and the carriers' velocities have a median component that way of 0.97 km/s, and their lifetimes a median of 1.8 ps. In the best, those are 3.5%, 1.5 km/s and 1.0 ps.", "By frequency, in steps of 50 cm⁻¹ from zero, the shares of the heat are 44, 19, 11, 7, 6, 2, 3 and 3%, with 4% above 400. By branch, counted from the lowest at each wavevector, the first 6 carry 17, 21, 13, 4, 4 and 3%, and the other 24 together 38%.", "These are the 8 modes with the largest shares of the heat on this mesh of 910 wavevectors, each with its number of equivalent wavevectors, its frequency, speed and lifetime, and their joint share: branch 3 at q = (0, 1/7, 1/13), ×4, 41 cm⁻¹, 4.2 km/s, 3.3 ps, 1.6%; branch 3 at q = (1/5, 0, 0), ×2, 31 cm⁻¹, 4.9 km/s, 5.2 ps, 1.6%; branch 3 at q = (0, 1/7, 0), ×2, 36 cm⁻¹, 5.2 km/s, 4.2 ps, 1.5%; branch 3 at q = (0, 0, 1/13), ×2, 27 cm⁻¹, 3.4 km/s, 6.9 ps, 1.5%; branch 3 at q = (1/5, 1/7, 1/13), ×4, 47 cm⁻¹, 4.2 km/s, 3.5 ps, 1.4%; branch 2 at q = (1/5, 1/7, 0), ×4, 21 cm⁻¹, 2.3 km/s, 9.8 ps, 1.2%; branch 1 at q = (1/5, 0, 1/13), ×2, 14 cm⁻¹, 1.9 km/s, 27 ps, 1.2%; branch 2 at q = (1/5, 0, 0), ×2, 15 cm⁻¹, 2.4 km/s, 14 ps, 1.0%. The modes nearest Γ also stand for the longer waves that the mesh misses, so their shares, and those of the lowest frequencies, depend on the mesh. The four-phonon rates are sampled at random, so the lifetime and share of a mode that is scattered mostly that way can be far off.", "It would be 19% higher without four-phonon scattering, the same with one isotope of each element, and 2% lower by relaxation times, which treat every collision as resisting the flow. Tunnelling between modes gives 39% of it, or 0.60 W/(m K), which is left out of the shares of the heat above. Our own correction for the longest sound waves, which phono3py's mesh samples poorly, gives 5% of the conductivity. In grains of 100 nm, whose walls scatter every phonon, it is 1.47 W/(m K), or 96% as much. That includes 0.60 W/(m K) of tunnelling, which was calculated again with the walls' scattering added to the modes' widths. Of the heat in those grains, tunnelling aside, half is carried below 68 cm⁻¹ and nine tenths below 328, and the lowest three branches carry 48%. With tunnelling, the conductivity within such a grain is 1.62 W/(m K) along a, 1.80 along b and 1.04 along c. Tunnelling isn't calculated again for the mean values without four-phonon scattering and with one isotope of each element, but is held at 0.60 W/(m K).", "By the fitted force constants, the lowest optical mode at Γ is 51 cm⁻¹, moving the atoms mostly along c, with 72% of its kinetic energy on Ag and 20% on Cu (11% on Cu1); and the lowest mode of the waves that double the cell, at q = (1, 0, 1/2), is 17 cm⁻¹, with 57% of its kinetic energy on Ag, 26% on Cu (18% on Cu2) and 16% on F. Under 40 cm⁻¹ the fit can be off by tens of cm⁻¹, and can hide a weak instability. A mode can be low because its atoms are heavy, so these shares needn't show which atom is held most loosely.", "At 300 K its phonons are strongly damped. Heat then also shifts their frequencies, which is left out, and can change the value by a third or more.", "In its harmonic spectrum, by frozen waves, a mode at Γ or on the zone's boundary is too soft, beside the calculation's noise, to be sure of its frequency or that it's real.", "The remaining notes are on the crystal's structure and ground state.", "The crystal's relaxation began in space group Cmmm with 10 atoms in the primitive cell, and didn't keep that symmetry.", "The magnetic order is undecided, since the lowest states are too close to rank with confidence.", "The ground state's Fermi level lies about 0.3 eV above a gap of about 0.6 eV, with 1 electron between them for every 10 atoms."]}, "run_times": {"this_property": ["Drawing of randomly displaced supercells: 2 s on 4 vCPUs (AMD EPYC).", "r²SCAN single point, 40 runs (spin-polarised): from 82 s (120 atoms, 2×2×2 k-mesh) to 9.5 min (200 atoms, 16 k-points) on 16 vCPUs, summing to 3.2 h.", "phono3py and FourPhonon, phonon Boltzmann transport with three-phonon scattering and randomly sampled four-phonon processes, after a fit of force constants to given forces (10 atoms, 910 three-phonon q-points): 5.8 min on 16 vCPUs (AMD EPYC).", "Together these used 52 vCPU-hours."]}}